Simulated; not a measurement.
{"formula": "Ni3OF5", "space_group": "P2/m", "property": "magnetic ordering temperature, exchange couplings and magnons", "method": {"name": "r²SCAN+U (U = 2.4 eV on Ni) fit to collinear orders' energies, with a classical Monte Carlo", "program": "The DFT code and UppASD 6.0.2", "known_error": "On oxides and fluorides with a U it was mostly too low, and came within a quarter of the measured ordering temperature for 7 of 9 in our first test but only 1 of 11 in a second, where it gave 0.1 to 2 times the measured one, and it was far too high for a ferromagnetic iodide."}, "notes": ["These values belong to the calculated collinear order, which may well not be the real one, and another order would have others.", "The couplings are from the energies of collinear orders, with the relaxed crystal held. 22 runs were made, in cells of up to 36 atoms. The k-meshes have 56 to 100 points.", "The model leaves out anisotropy, which can hold a collinear order against a small gain.", "The Curie–Weiss temperature is much rougher than an ordering temperature, and can have the wrong sign where couplings compete.", "A coupling's neighbours are the number of such pairs that an atom of its first site has, on average.", "With a U the couplings and magnons may still be too strong. Classical spins order too low, which can hide that in the temperature.", "An element's sites are numbered as they come in the structure.", "The remaining notes are on the crystal's structure and ground state.", "In our tests on five chlorides and bromides, the gap in r²SCAN with a U was up to 1.5 eV too narrow. We have tested no fluoride, whose gap may be several eV too narrow.", "r²SCAN+U can choose the wrong magnetic order, or give one to a crystal that really has none."], "caution": "Some of these results are doubtful; see the notes after them.", "structure": {"cell": {"a": 4.651, "b": 3.053, "c": 13.975, "beta": 91.11}, "sites": [["Ni", "1a", 0, 0, 0], ["Ni", "1h", 0.5, 0.5, 0.5], ["Ni", "2m", 0.0089, 0, 0.6692], ["Ni", "2n", 0.4853, 0.5, 0.8287], ["O", "2m", 0.2993, 0, 0.7671], ["F", "2m", 0.3005, 0, 0.1036], ["F", "2m", 0.3031, 0, 0.4321], ["F", "2n", 0.1941, 0.5, 0.5987], ["F", "2n", 0.2003, 0.5, 0.9353], ["F", "2n", 0.2013, 0.5, 0.2694]], "relaxed_in": "r²SCAN+U (U = 2.4 eV on Ni)", "starting_structure": "a calculated one from the Alexandria database"}, "values": {"curie_temperature_K": null, "mean_field_temperature_K": null, "curie_weiss_temperature_K": 143, "model_keeps_the_order": false, "magnon_bandwidth_meV": null, "mean_spins_with_what_they_induce_μB": {"Ni1": 2.2, "Ni2": 1.8, "Ni3": 2.1, "Ni4": 3.0}, "chief_couplings": [{"pair": "Ni1–Ni1", "distance_Å": 3.05, "neighbours": 2, "spins": "parallel", "J_meV": -2.3}, {"pair": "Ni2–Ni2", "distance_Å": 3.05, "neighbours": 2, "spins": "parallel", "J_meV": -2.8}, {"pair": "Ni3–Ni3", "distance_Å": 3.05, "neighbours": 2, "spins": "parallel", "J_meV": -1.2}, {"pair": "Ni4–Ni4", "distance_Å": 3.05, "neighbours": 2, "spins": "parallel", "J_meV": 19.9}, {"pair": "Ni3–Ni4", "distance_Å": 3.47, "neighbours": 2, "spins": "parallel", "J_meV": 28.4}, {"pair": "Ni3–Ni4", "distance_Å": 3.67, "neighbours": 2, "spins": "parallel", "J_meV": -5.0}, {"pair": "Ni2–Ni3", "distance_Å": 3.65, "neighbours": 4, "spins": "opposed", "J_meV": -3.1}, {"pair": "Ni2–Ni3", "distance_Å": 3.65, "neighbours": 4, "spins": "opposed", "J_meV": -2.5}, {"pair": "Ni1–Ni4", "distance_Å": 3.66, "neighbours": 4, "spins": "opposed", "J_meV": -3.9}, {"pair": "Ni1–Ni4", "distance_Å": 3.68, "neighbours": 4, "spins": "opposed", "J_meV": -3.2}]}, "ground_state": {"method": "r²SCAN+U", "program": "dft", "energy_above_hull_meV_per_atom": 69, "magnetic_order": "ferrimagnetic"}, "notes_on_the_results": {"notes": ["They are fitted to E = −Σ J e·e over pairs of unit vectors, so a positive J favours parallel spins. There are 16 couplings, out to 4.7 Å, which take in those of longer bonds. Of the couplings, 6 are too small to tell from none, and taken as none. The model lacks a coupling between spins two steps apart along a row of neighbours, at 6.1 Å, which no order in a merely doubled cell can show. The fit misses the energies by 0.26 meV per spin, where those energies span 47 meV per spin.", "All of one atom's couplings add up to: Ni1 +23.7, Ni2 +17.0, Ni3 +55.6, Ni4 +101 meV. In such a sum each counts as positive where it favours this order. In the model, parallel spins lie 17 meV per spin above this order, with the structure held.", "Cooled in UppASD, the model ends in a spiral or canted state, 1.2 meV per spin below this order. That gain is 3.9% of the cooled state's energy. In that state the Ni2–Ni3 pairs at 3.65 Å that are opposed in this order have a mean cosine of −0.67, and the Ni3–Ni4 pairs at 3.67 Å that are parallel in this order have a mean cosine of −0.26.", "In a classical Monte Carlo (UppASD) the cooled state orders at 66 K, against 343 K in mean field. Since that state isn't the collinear order that was calculated, neither of its temperatures is given as a value. In a ferrimagnet the Curie–Weiss temperature describes only the susceptibility far above the transition, and says little about the transition itself.", "With the same couplings, quantum spins that all had one S would have mean-field and Curie–Weiss temperatures (S + 1)/S times as large as these classical ones. But the model's moments differ in size, and if the real spins do too, no such factor holds."]}, "run_times": {"this_property": ["r²SCAN+U single point, 22 runs (spin-polarised): from 10 s (18 atoms, 100 k-points) to 63 s (36 atoms, 60 k-points) on 16 vCPUs (Intel Xeon), summing to 15 min.", "UppASD, classical Heisenberg Monte Carlo temperature scan with the model's ground state (6 spins and 30 couplings per cell, supercells of some thousands of spins): 35 s on 16 vCPUs (AMD EPYC).", "Together these used 4.1 vCPU-hours."]}}